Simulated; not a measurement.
{"formula": "Cs3RhCl6", "space_group": "C2/m", "property": "orbital make-up of the electronic states", "method": {"name": "r²SCAN+rVV10, with Löwdin's projections of the states", "program": "our DFT code", "known_error": "In our tests on 61 crystals, our DFT code and VASP agreed within 0.05 eV on a centre and 1 point on a share nine times in ten, but another choice of orbitals often changes a share by 10 to 60% of itself, and typically moves a centre by 0.1 eV, or by 0.3 for an early metal's d and 0.7 for a metal's p."}, "notes": ["Our DFT code projects the states on free atoms' orbitals, made orthogonal by Löwdin's method, and our own script averages over energy, so counts and shares are approximate.", "A shell's centre is the mean energy of the middle 80% of its filled states, over all its element's atoms, and its marks are the means around their 10% and 90% points. Its count includes its share of the bonds, so a formally empty shell has one too.", "Energies are from the valence-band top, and states are counted down to −12 eV, or −17 for Cs 5p and Cl 3p. A shell may have gaps between its marks, so its centre is a mean and needn't be a level. Weight in a distant band can pull a mark far out, and the centre too.", "The shares of the highest filled and the lowest empty state are means over any states that are degenerate with them. Those within 0.3 eV can differ, since a flatter band nearby can outweigh that state.", "The rest of the states lies in shells that aren't named, such as most elements' outer s, or in no orbital, as between the atoms. Most metals' empty p shells aren't projected on, so their neighbours' counts and shares take in part of that weight.", "The empty d shell of Cs isn't projected on, so the other atoms' shares take in part of that weight.", "These states are calculated without spin–orbit coupling, which would split Cs 5p.", "The remaining notes are on the crystal's structure and ground state.", "In our tests on compounds of Rh, Ir, Pd, Pt or Au with oxygen or a halogen, the gap in r²SCAN+rVV10 was typically 30 to 50% narrower than HSE06's, which may itself be too wide."], "values": {"filled_shells": {"Cs 5p": {"electrons_per_atom": 6.0, "centre_eV": -7.11, "lower_mark_eV": -7.3, "upper_mark_eV": -6.7}, "Rh 4d": {"electrons_per_atom": 7.6, "centre_eV": -1.83, "lower_mark_eV": -4.0, "upper_mark_eV": 0.0}, "Cl 3p": {"electrons_per_atom": 5.6, "centre_eV": -2.18, "lower_mark_eV": -3.9, "upper_mark_eV": -0.9}}, "shares_within_0.3_eV_of_the_valence_band_top_percent": {"Rh 4d": 63, "Cl 3p": 34, "the rest": 3}, "shares_within_0.3_eV_of_the_conduction_band_bottom_percent": {"Rh 4d": 51, "Cl 3p": 40, "the rest": 9}, "shares_of_the_highest_filled_state_percent": {"Rh 4d": 62, "Cl 3p": 36, "the rest": 1}, "shares_of_the_lowest_empty_state_percent": {"Rh 4d": 51, "Cl 3p": 36, "the rest": 13}}, "structure": {"cell": {"a": 12.954, "b": 7.419, "c": 8.076, "beta": 122.36}, "sites": [["Cs", "2a", 0, 0, 0], ["Cs", "4i", 0.2351, 0, 0.737], ["Rh", "2d", 0, 0.5, 0.5], ["Cl", "4i", 0.2958, 0, 0.2329], ["Cl", "8j", 0.0451, 0.2772, 0.3415]], "relaxed_in": "r²SCAN+rVV10", "starting_structure": "a calculated one from the Open Quantum Materials Database"}, "ground_state": {"method": "r²SCAN+rVV10", "program": "our DFT code", "energy_above_hull_meV_per_atom": 37, "magnetic_order": "none"}, "notes_on_the_results": {"notes": ["The highest energy at which Cs 5p holds most of the states is −6.90 eV, and the next band begins 2.50 eV above that.", "The remaining notes are on the crystal's structure and ground state.", "Another structure of this formula, one built by analogy with a form of K₃RhCl₆, in space group P2_1/c, lies 32 meV per atom below the crystal."]}, "run_times": {"this_property": ["Our DFT code, r²SCAN+rVV10 single point with density of states (10 atoms, 5×5×5 k-mesh, 10×10×10 k-mesh for the density of states): 85 s on 16 vCPUs (Intel Xeon)."]}}